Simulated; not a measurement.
{"formula": "Sc2Ni2Zn3", "space_group": "C2/m", "property": "relaxed structure and formation energy", "method": {"name": "r²SCAN", "program": "dft", "known_error": "On alloys and other crystals with few anions or none in our tests, it missed measured formation enthalpies by 0.05 eV per atom and volumes by 1.5% on average. Its competing phases and elements may have used any of our builds. Put on one zero, their energies agreed within 0.13 meV per atom in nine of ten, but about one magnetic run in fifty ended in another state."}, "notes": ["A learned potential took the relaxation's first steps, and DFT finished it. No distortion of lower symmetry was looked for, except any that an order of spins or orbitals brings, so the crystal may be unstable against one.", "The hull is built from a list of measured and predicted phases of these elements, in the same method. Most of those were relaxed by a learned potential and then loosely by DFT, which in a few left the potential's cell as it was.", "In our tests the cohesive energies of 22 transition metals missed by 0.4 eV per atom on average, and a compound carries its elements' errors in proportion.", "The states at the Fermi level are averaged over about 0.1 eV.", "A label such as Zn1 counts that element's sites, in the structure's order.", "The formation energy is relative to hcp Sc (ferromagnetic in r²SCAN, unlike the real metal; the moments lower that metal by about 40 meV per Sc atom), ferromagnetic fcc Ni and hcp Zn."], "structure": {"cell": {"a": 9.09, "b": 4.027, "c": 6.027, "beta": 103.29}, "sites": [["Sc", "4i", 0.3799, 0, 0.6436], ["Ni", "4i", 0.0965, 0, 0.6654], ["Zn", "2a", 0, 0, 0], ["Zn", "4i", 0.2942, 0, 0.1236]], "relaxed_in": "r²SCAN", "before_relaxation": {"source": "a calculated one from the Alexandria database", "space_group": "C2/m", "cell": {"a": 9.157, "b": 3.992, "c": 6.218, "beta": 102.3}, "sites": [["Sc", "4i", 0.3792, 0, 0.6434], ["Ni", "4i", 0.0944, 0, 0.662], ["Zn", "2a", 0, 0, 0], ["Zn", "4i", 0.2965, 0, 0.1272]]}}, "values": {"formation_energy_eV_per_atom": -0.387, "energy_above_hull_meV_per_atom": 60, "cohesive_energy_eV_per_atom": 3.5, "band_gap_eV": 0.0, "states_at_fermi_level_per_eV_per_atom": 0.55, "unenhanced_sommerfeld_coefficient_mJ_per_K2_per_mol_of_atoms": 1.29, "density_g_per_cm3": 6.24, "volume_Å3_per_atom": 15.34, "magnetic_order": "none", "dimensions_of_bonding": 3, "is_polar": false, "nearest_neighbours_Å": {"Ni–Ni": 2.33, "Ni–Zn": 2.38, "Sc–Ni": 2.61}, "neighbours": {"Sc": "5 Ni (1 at 2.61, 2 at 2.78 and 2 at 2.80 Å), 7 Zn at 2.96 to 3.16 Å and 3 Sc (1 at 3.08 and 2 at 3.28 Å)", "Ni": "1 Ni at 2.33 Å, 4 Zn (1 at 2.38, 2 at 2.47 and 1 at 2.93 Å) and 5 Sc (1 at 2.61, 2 at 2.78 and 2 at 2.80 Å)", "Zn1": "2 Ni at 2.38 Å, 6 Zn (2 at 2.61 and 4 at 2.96 Å) and 4 Sc at 2.96 Å [distorted cuboctahedron]", "Zn2": "3 Ni (2 at 2.47 and 1 at 2.93 Å), 5 Zn (2 at 2.52, 1 at 2.61 and 2 at 2.96 Å) and 5 Sc at 2.97 to 3.16 Å"}, "lowest_mixture_of_other_formulas": [{"formula": "ScNiZn", "space_group": "Cmcm", "share_of_atoms": 0.643, "formation_energy_eV_per_atom": -0.48, "structure_is_by_analogy": true}, {"formula": "ScNi2Zn3", "space_group": "Imm2", "share_of_atoms": 0.214, "formation_energy_eV_per_atom": -0.379, "structure_is_from": "our own calculations"}, {"formula": "ScZn3", "space_group": "Pnma", "share_of_atoms": 0.143, "formation_energy_eV_per_atom": -0.359, "structure_is_by_analogy": true}], "energy_above_that_mixture_meV_per_atom": 54}, "notes_on_the_results": {"notes": ["The crystal lies 60 meV per atom above another structure of this formula, one built by analogy with a form of Ca₂Ni₂Zn₃, in space group C2/m too but with its atoms arranged differently. That structure has a formation energy of −0.447 eV per atom and 15.1 Å³ per atom, and is listed with 7 atoms in its primitive cell. On its own mesh of k-points, that structure's gap is zero in r²SCAN.", "No lower state came from starting with parallel or opposed spins."]}, "run_times": {"relaxation_and_ground_state": ["The learned potential PET-OMat, first guess at the structure, which DFT may not use (7 atoms): 6 s on 4 vCPUs (AMD EPYC).", "r²SCAN single point, 6 runs (7 atoms): from 13 s (288 k-points, light settings) to 38 s (288 k-points, spin-polarised, light settings) on 4 vCPUs (Intel Xeon), summing to 2.3 min.", "r²SCAN single point, 5 runs: from 8 s to 39 s (both of those: 14 atoms, 144 k-points, spin-polarised, light settings) on 16 vCPUs, summing to 1.8 min.", "r²SCAN relaxation (7 atoms, 384 k-points, 8 steps): 8 s on 16 vCPUs (AMD EPYC).", "r²SCAN single point with band energies (7 atoms, 480 k-points, bands at 546 k-points): 9 s on 16 vCPUs (AMD EPYC).", "Together these used 42 vCPU-minutes."]}}